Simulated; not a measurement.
{"formula": "SrGa2S4", "space_group": "Fddd", "property": "the band gap in LAK, TASK, mTASK or HLE17, semilocal stand-ins for a hybrid", "method": {"name": "a meta-GGA made for gaps, starting from the crystal as relaxed in r²SCAN", "program": "VASP 6.6.1", "settings": {"functional": "TASK"}, "run_in": "TASK", "in_general": "Each meta-GGA is self-consistent on the ground state's structure and magnetic order, without spin–orbit coupling. In our tests against measured gaps, mean errors for s–p semiconductors and wide-gap insulators were: TASK +0.1 and −0.5 eV, mTASK +0.4 and +0.5, LAK −0.2 and −2.4, HLE17 −0.3 and −1.7, and r²SCAN −0.6 and −2.5. All were low for oxides with empty d shells, and TASK averaged −0.7 in oxides and fluorides. VASP gives the levels, and our own scripts find the band edges. Any check in GPAW calls Libxc through a wrapper of our own for LAK and HLE17, and makes some of its PAW files afresh."}, "values": {"band_gap_in_TASK_in_eV": 4.1, "excess_of_the_least_direct_gap_over_the_band_gap_in_TASK_in_eV": 0.02}, "structure": {"origin_choice": 2, "cell": {"a": 12.257, "b": 20.592, "c": 21.041}, "sites": [["Sr", "8a", 0.125, 0.125, 0.125], ["Sr", "8b", 0.125, 0.125, 0.625], ["Sr", "16g", 0.125, 0.125, 0.3733], ["Ga", "32h", 0.0858, 0.3037, 0.2498], ["Ga", "32h", 0.1235, 0.2627, 0.7505], ["S", "32h", 0.0011, 0, 0.9182], ["S", "32h", 0.0012, 0.2503, 0.6685], ["S", "32h", 0.0062, 0.3451, 0.499], ["S", "32h", 0.0149, 0.0773, 0.751]], "relaxed_in": "r²SCAN", "starting_structure": "a calculated one from the Materials Project"}, "notes_on_the_results": {"notes": ["Band gap in TASK, by VASP, on the structure that r²SCAN gave: 4.10 eV, indirect, from a point near k = (0, 0.71, 0) to Γ. At their nearest, the two edges' k-points lie 0.22 Å⁻¹ apart. The least direct gap is 4.12 eV, at a point near k = (0, 0.33, 0). Here k is in the reciprocal axes of the conventional cell.", "Band gap in r²SCAN itself, by our DFT code in the ground state: 3.27 eV, indirect, from a point near k = (0, 0.78, 0) to Γ."]}, "run_times": {"this_calculation": ["VASP, TASK ground state and band-edge search (56 atoms, 2×2×2 k-mesh): 2.3 h on 16 vCPUs (Intel Xeon)."]}}